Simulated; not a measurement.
{"formula": "Y6AmO12", "space_group": "R-3", "property": "relaxed structure and formation energy", "method": {"name": "r²SCAN", "program": "dft", "known_error": "On compounds of Pa to Cm in our tests, with or without rVV10, it missed over 50 measured formation enthalpies by 0.07 to 0.08 eV per atom and 147 volumes by 2.2% on average."}, "notes": ["DFT took every step of the relaxation. No distortion of lower symmetry was looked for, except any that an order of spins or orbitals brings, so the crystal may be unstable against one.", "The values with spin–orbit coupling rest on a further run, with no atom moved and the spins started along c. All the others leave it out. With Pa to Cm we haven't tested the coupling's effect on the formation energy against measurement, and it can differ much between functionals and between programs.", "The hull is built from a list of measured and predicted phases of these elements, in the same method. Most of those were relaxed by a learned potential and then loosely by DFT, which in a few left the potential's cell as it was.", "In our tests the cohesive energies of 22 transition metals missed by 0.4 eV per atom on average, and a compound carries its elements' errors in proportion.", "In our tests the cohesive energies of Th to Cm missed by up to 1 eV per atom.", "The density takes Am's mass number as 243.", "A label such as O1 counts that element's sites, in the structure's order.", "Our list of phases has no other structure of this formula, so none was compared.", "Nearly all the compounds of Am from which the hull is built are copies of like elements' compounds, so a missing competing phase is likelier than usual.", "A partly filled 5f shell has several states in r²SCAN, and a calculation can end in one that is up to 0.1 eV per atom above the lowest, with another gap and another ranking of the magnetic orders. In our tests against measurement, r²SCAN bound trivalent americium too weakly, by about 0.8 eV for each Am atom, and tetravalent by 0.4. So it can make americium divalent where it really isn't.", "The moments on americium are the spins alone, without the orbital moment, which opposes the spin and is usually as large or larger. The real moments on americium, and their order, may be quite different, or they may vanish.", "Americium has no stable isotope, so this crystal is radioactive.", "r²SCAN can choose the wrong magnetic order, or give one to a crystal that really has none."], "caution": "Some of these results are doubtful; see the notes after them.", "values": {"formation_energy_eV_per_atom": -3.564, "energy_above_hull_meV_per_atom": 0, "cohesive_energy_eV_per_atom": 6.78, "band_gap_eV": 0.52, "gap_is_direct": true, "least_direct_gap_eV": 0.52, "density_g_per_cm3": 6.06, "volume_Å3_per_atom": 13.97, "magnetic_order": "ferromagnetic", "kind_of_order_is_decided_in_this_method": false, "net_moment_μB_per_formula_unit": 3.0, "formation_energy_with_spin_orbit_eV_per_atom": -3.609, "band_gap_with_spin_orbit_eV": 0.54, "dimensions_of_bonding": 3, "is_polar": false, "nearest_neighbours_Å": {"Am–O": 2.07, "Y–O": 2.21}, "neighbours": {"Y": "7 O (6 at 2.21 to 2.37 and 1 at 2.68 Å)", "Am": "6 O at 2.07 Å [AmO₆ octahedron, angles 84 to 96°]", "O1": "4 Y at 2.21 to 2.30 Å", "O2": "1 Am at 2.07 Å and 3 Y (2 at 2.37 and 1 at 2.68 Å)"}, "shortest_distances_of_other_pairs_Å": {"Y–Y": 3.54, "Y–Am": 3.66}, "lowest_mixture_of_other_formulas": [{"formula": "Y5Am2O12", "space_group": "P1", "share_of_atoms": 0.5, "formation_energy_eV_per_atom": -3.551, "structure_is_by_analogy": true}, {"formula": "Y2O3", "space_group": "Ia-3", "share_of_atoms": 0.461, "formation_energy_eV_per_atom": -3.871, "structure_is_from": "the Materials Project"}, {"formula": "O2", "space_group": "C2/m", "share_of_atoms": 0.04, "formation_energy_eV_per_atom": -0.028, "structure_is_from": "the Materials Project"}], "energy_above_that_mixture_meV_per_atom": -5}, "structure": {"cell": {"a": 9.89, "c": 9.399}, "sites": [["Y", "18f", 0.0393, 0.2523, 0.642], ["Am", "3a", 0, 0, 0], ["O", "18f", 0.0312, 0.2219, 0.3992], ["O", "18f", 0.0398, 0.1968, 0.8875]], "relaxed_in": "r²SCAN", "before_relaxation": {"source": "a guess, made by putting other elements into another crystal's structure, with its cell estimated from like compounds, by learned potentials and a fit to DFT's volumes", "space_group": "R-3", "cell": {"a": 9.921, "c": 9.378}, "sites": [["Y", "18f", 0.0384, 0.2516, 0.6416], ["Am", "3a", 0, 0, 0], ["O", "18f", 0.0304, 0.2213, 0.3985], ["O", "18f", 0.0367, 0.1941, 0.8866]]}}, "notes_on_the_results": {"notes": ["Another state ties with parallel spins, which are shown by convention.", "The lowest orders that were compared lie within 1 meV per magnetic atom of each other, so in this method the crystal would order only below about 10 K, if at all, unless other pairs of spins couple more strongly.", "Through its 7 O, Y shares edges with 8 Y and 1 Am, and corners with 2 Y and 1 Am. Through its 6 O, Am shares edges with 6 Y, and corners with 6 Y.", "The formation energy is relative to hcp Y (ferromagnetic in r²SCAN, unlike the real metal; the moments lower that metal by about 40 meV per Y atom), distorted double hcp Am (antiferromagnetic in r²SCAN, unlike the real metal) and O₂ molecules.", "The relaxed crystal is itself among the listed phases, one built by analogy with a form of Y₆UO₁₂.", "The magnetic order is undecided, since the lowest states are too close to rank with confidence.", "The gap depends on the order: in r²SCAN and on the same k-points, another state, with opposed spins and no net moment, has a gap that is 0.13 eV wider.", "The band gap is direct, at the zone-boundary point k = (0, 1, 0.5). Both edges of the gap belong to the majority spin. r²SCAN puts the filled 5f levels of americium too high and the empty ones too low, so the real gap may be much wider than r²SCAN's, as it was by 1.5 to 2 eV in our tests of three dioxides. Here k is in the reciprocal axes of the conventional cell.", "Spin–orbit coupling changes the gap by at most a third, and on average narrows the direct gaps by under a third of the least one, so the bands are taken not to be inverted by it."]}, "run_times": {"relaxation_and_ground_state": ["r²SCAN single point (19 atoms, 54 k-points, spin-polarised): 71 s on 4 vCPUs (Intel Xeon).", "r²SCAN single point, 13 runs (spin-polarised): from 9 s (38 atoms, 50 k-points, light settings) to 2.9 min (38 atoms, 64 k-points, light settings) on 16 vCPUs, summing to 10 min.", "r²SCAN relaxation (19 atoms, 81 k-points, spin-polarised, 6 steps): 90 s on 16 vCPUs (Intel Xeon).", "r²SCAN single point with band energies, 3 runs (19 atoms, spin-polarised): from 24 s (54 k-points, bands at 13 k-points) to 66 s (160 k-points, bands at 3 k-points) on 16 vCPUs (Intel Xeon), summing to 2.5 min.", "r²SCAN+SOC single point with band energies, 2 runs (19 atoms, 54 k-points): 90 s (bands at 13 k-points) and 6.3 min (with a search for the band edges over many further k-points) on 16 vCPUs (Intel Xeon).", "Together these used 5.9 vCPU-hours."]}}